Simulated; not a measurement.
{"material": "amorphous W₅₈Ir₃₇Fe₅", "nominal_atomic_percent": {"Fe": 5.0, "Ir": 37.0, "W": 58.0}, "how_its_cells_were_made": "The learned potential PET-OMat-S 1.0 cooled 6 melts of about 100 atoms (starting temperature 2700 to 3100 K) at 22 to 73 K/ps, with its pressure corrected to DFT's, to 45% of their starting temperature, and then to 300 K in a few ps. VASP, in r²SCAN at one k-point, with collinear spin from a ferromagnetic start, then relaxed each glass's atoms and volume at 0 K. So fast a quench leaves more disorder than a real glass has, and the composition may really crystallise or unmix.", "cell": "Number 4 of 6. One cell's values scatter about the glass's.", "atoms_in_the_cell": {"Fe": 5, "Ir": 38, "W": 59}, "structure": {"method": "A learned potential's quench, relaxed in r²SCAN by VASP.", "cubic_cell_side_angstrom": 11.672, "positions_angstrom": {"Fe": [[7.42, 9.83, 5.91], [8.93, 7.16, 3.35], [2.29, 3.52, 2.89], [6.68, 0.67, 10.28], [0.65, 5.65, 6.96]], "Ir": [[10.8, 11.0, 8.8], [4.34, 7.3, 2.67], [8.89, 4.54, 3.0], [0.6, 7.84, 0.74], [7.43, 3.2, 10.68], [5.12, 6.82, 9.37], [10.72, 0.81, 4.44], [0.24, 5.99, 9.36], [5.17, 10.64, 6.53], [0.62, 10.08, 2.28], [0.6, 2.49, 1.08], [11.01, 8.51, 4.35], [6.27, 9.9, 11.11], [2.43, 4.04, 0.02], [8.85, 9.22, 8.25], [7.84, 0.85, 5.45], [7.84, 10.67, 1.69], [3.3, 5.59, 6.35], [8.42, 1.58, 2.93], [0.34, 1.87, 8.54], [1.96, 8.14, 3.25], [2.24, 5.86, 2.08], [3.03, 3.05, 5.41], [5.25, 9.74, 1.87], [8.45, 1.12, 0.29], [9.61, 6.58, 7.99], [1.44, 5.17, 4.6], [7.01, 7.34, 7.44], [4.09, 11.45, 11.31], [7.54, 8.15, 1.03], [6.74, 5.65, 11.55], [4.5, 8.03, 6.99], [5.62, 2.54, 8.65], [9.99, 1.28, 7.04], [11.18, 10.1, 11.39], [1.61, 0.05, 0.5], [4.04, 4.52, 9.51], [2.85, 1.42, 7.6]], "W": [[8.74, 10.55, 10.58], [9.45, 3.01, 5.09], [4.98, 7.65, 0.17], [2.56, 1.92, 10.25], [6.73, 3.57, 4.49], [8.92, 7.91, 5.73], [4.52, 5.0, 1.07], [1.64, 11.23, 9.56], [11.35, 3.52, 3.21], [5.44, 4.4, 6.65], [11.06, 1.0, 11.03], [4.1, 9.22, 4.57], [7.55, 0.06, 7.96], [3.31, 11.11, 2.67], [10.34, 4.07, 7.78], [10.56, 5.65, 5.29], [9.68, 3.36, 0.78], [7.16, 5.04, 8.8], [10.27, 7.84, 10.38], [2.13, 3.89, 8.13], [11.53, 8.4, 7.38], [5.91, 0.78, 1.36], [6.0, 11.35, 3.99], [1.13, 8.7, 9.82], [6.79, 8.65, 3.65], [2.66, 9.92, 7.3], [4.96, 2.67, 11.18], [3.81, 9.16, 9.73], [6.76, 5.97, 2.55], [7.74, 7.54, 10.05], [2.48, 7.01, 8.37], [10.11, 10.46, 6.28], [3.28, 1.84, 1.31], [9.92, 8.93, 1.71], [1.85, 7.67, 5.78], [6.24, 9.54, 8.62], [11.37, 6.36, 2.86], [0.36, 3.0, 5.92], [7.78, 2.82, 7.27], [2.76, 9.27, 0.66], [3.3, 0.29, 5.24], [9.27, 1.91, 9.45], [5.86, 6.68, 5.08], [2.7, 6.6, 11.03], [4.43, 4.81, 3.84], [0.08, 5.23, 0.55], [4.62, 2.0, 3.47], [0.05, 3.6, 10.28], [5.42, 1.64, 6.2], [6.63, 3.33, 1.73], [10.48, 0.25, 1.84], [9.32, 6.27, 0.89], [0.76, 0.22, 6.63], [9.39, 5.03, 10.26], [1.32, 1.13, 3.4], [9.04, 10.44, 3.87], [1.27, 10.21, 4.83], [8.09, 5.25, 6.1], [4.59, 0.12, 8.84]]}}, "density": {"method": "The volume that VASP's r²SCAN gave after the learned potential's quench.", "known_error": "Against 31 measured amorphous metals it was 3% high on average, and its root-mean-square error in a change was 9%.", "g_per_cm3": 19.2}}